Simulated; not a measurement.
{"material": "monolayer GaTe on V(110)", "family": "contacts to monolayer semiconductors", "design": {"channel": "GaTe", "contact": "V", "face": null}, "system": "monolayer GaTe on V(110)", "channel": "GaTe", "contact": "V", "contact_structure": "bcc", "contact_face": "(110)", "method": "One unstrained sheet on a slab of the contact, relaxed in r²SCAN+rVV10 by our DFT code, with 0.1 eV of Gaussian smearing, from a structure that the learned potential PET-MAD had chosen and relaxed. The free sheet's HSE06 band edges, with spin–orbit shifts from r²SCAN in VASP, are placed by the electrostatic potential at the sheet's innermost atoms. The values are the cells' weighted mean.", "check_against_measurements": {"summary": "Against published spectra of 18 monolayers on clean conductors (such as those of Bruix et al.), hole barriers were 0.20 eV off (root mean square, and 0.64 at worst), and the change from one channel to another 0.13 eV off, while three monolayer transistors' electron barriers (Xing et al. and Liu et al.) were 0.16 to 0.63 eV under the calculated ones. The change from one contact to another is much less sure: in those spectra it was 0.23 eV off, no better than predicting no change (0.20), and in devices, mostly of thicker flakes that were calculated as one sheet, it was 0.34 eV off against 0.42, a gain that rests on one laboratory's series, with only 5 of 14 large calculated changes measured at half their size or more. One more measured contact gave no result, as its relaxation didn't settle. A later comparison, with one spectrum each of MoSSe, WSSe, PtTe₂, phosphorene, arsenene and PbI₂ (such as that of Sakano et al.), was worse: their hole barriers were 0.38 eV off (0.73 for phosphorene), and a change of channel 0.41 eV, against 0.73 for predicting none. Beyond those, only the dichalcogenides of Mo and W, PtSe₂, InSe and GaSe were compared. The other properties, the metallic compounds and most of the other contacts weren't.", "properties": {"electron barrier": {"bar": "missed, with an error of 0.23 eV in a change of contact in spectra, against 0.20 for predicting no change, though it met the bar in devices and, over all the spectra, for a change of channel", "least_change_taken_as_resolved": "0.45 eV"}, "hole barrier": {"bar": "missed, with an error of 0.23 eV in a change of contact in spectra, against 0.20 for predicting no change, though it met the bar in devices and, over all the spectra, for a change of channel", "least_change_taken_as_resolved": "0.45 eV"}}, "failed": {"a barrier's change between two contacts, against spectra": "an error in a change of 0.23 eV, against a bar of 0.40 and 0.20 for predicting no change, though it beat that against devices"}}, "limits": "This is an ideal, clean and static contact to an undoped sheet, unlike a metal that is evaporated straight onto one. The free sheet's edges are moved rigidly, which leaves out the contact's screening of the gap and the mixing of their states. Barriers read from transistors can be far lower. Only pure Fe, Co and Ni have spin, and no charge density wave is looked for, though a contact's free top layer can relax into one. The sheet can shift one thin slab's work function by up to about 0.3 eV.", "caution": "Some of these results are doubtful; see the notes after them.", "definitions": "The electron barrier is the sheet's conduction edge less the Fermi level, and the hole barrier the Fermi level less its valence edge. The spacing is between the two facing planes of atoms. The work of separation parts the two without letting either relax.", "free_sheet": {"structure": "GaSe type", "lattice_A": [4.064, 4.064], "ionisation_energy_eV": 5.626, "electron_affinity_eV": 3.504}, "values": {"electron_barrier_eV": 0.606, "hole_barrier_eV": 1.517, "work_function_of_slab_underside_eV": 5.059, "vacuum_level_change_on_adding_sheet_eV": -0.898, "rigid_work_of_separation_J_per_m2": 1.389, "spacing_between_outer_planes_A": 2.458}, "cells": [{"contact_thickness": "5 planes", "contact_strains": [0.014, -0.0341], "area_A2": 42.91, "weight": 0.5, "values": {"electron_barrier_eV": 0.606, "hole_barrier_eV": 1.517, "work_function_of_slab_underside_eV": 5.057, "vacuum_level_change_on_adding_sheet_eV": -0.895, "rigid_work_of_separation_J_per_m2": 1.408, "spacing_between_outer_planes_A": 2.454}, "largest_force_eV_per_A": 0.029, "structure_from_learned_potential": {"cell_A": [[4.064, 0.0, 0.0], [-2.032, 10.558, 0.0], [0.0, 0.0, 30.145]], "symbols": ["Ga", "Ga", "Te", "Te", "Ga", "Ga", "Te", "Te", "Ga", "Ga", "Te", "Te", "V", "V", "V", "V", "V", "V", "V", "V", "V", "V", "V", "V", "V", "V", "V", "V", "V", "V", "V", "V", "V", "V", "V", "V", "V", "V", "V", "V", "V", "V", "V", "V", "V", "V", "V"], "positions_A": [[3.047, 5.716, 21.853], [3.038, 5.722, 19.37], [2.996, 8.061, 23.145], [3.012, 8.068, 17.96], [5.022, 9.233, 21.862], [5.059, 9.237, 19.384], [5.072, 11.588, 23.131], [5.138, 11.584, 17.949], [3.046, 12.761, 21.846], [3.066, 12.753, 19.361], [3.045, 15.103, 23.139], [3.022, 15.104, 17.954], [-0.013, -0.016, 15.505], [2.039, 1.52, 15.444], [0.009, 3.02, 15.58], [2.037, 4.528, 15.436], [0.019, 6.036, 15.575], [2.033, 7.528, 15.45], [-0.022, 9.054, 15.502], [2.032, 9.05, 13.407], [2.032, 0.0, 13.407], [0.0, 1.508, 13.407], [2.032, 3.017, 13.407], [0.0, 4.525, 13.407], [2.032, 6.033, 13.407], [0.0, 7.542, 13.407], [2.032, 7.542, 11.222], [0.0, 9.05, 11.222], [0.0, 0.0, 11.222], [2.032, 1.508, 11.222], [0.0, 3.017, 11.222], [2.032, 4.525, 11.222], [0.0, 6.033, 11.222], [2.032, 6.033, 9.018], [0.0, 7.542, 9.018], [2.032, 9.05, 9.018], [2.032, 0.0, 9.018], [0.0, 1.508, 9.018], [2.032, 3.017, 9.018], [0.0, 4.525, 9.018], [2.032, 4.525, 7.0], [0.0, 6.033, 7.0], [2.032, 7.542, 7.0], [0.0, 9.05, 7.0], [0.0, 0.0, 7.0], [2.032, 1.508, 7.0], [0.0, 3.017, 7.0]]}, "structure_after_dft": {"cell_A": [[4.064, 0.0, 0.0], [-2.032, 10.558, 0.0], [0.0, 0.0, 30.145]], "symbols": ["Ga", "Ga", "Te", "Te", "Ga", "Ga", "Te", "Te", "Ga", "Ga", "Te", "Te", "V", "V", "V", "V", "V", "V", "V", "V", "V", "V", "V", "V", "V", "V", "V", "V", "V", "V", "V", "V", "V", "V", "V", "V", "V", "V", "V", "V", "V", "V", "V", "V", "V", "V", "V"], "positions_A": [[3.089, 5.638, 21.815], [3.093, 5.786, 19.345], [2.981, 7.986, 23.081], [2.976, 8.126, 17.926], [5.003, 9.15, 21.806], [5.042, 9.304, 19.335], [5.072, 11.506, 23.065], [5.123, 11.667, 17.909], [3.045, 12.68, 21.804], [3.043, 12.827, 19.332], [3.083, 15.022, 23.079], [3.084, 15.179, 17.914], [-0.027, -0.009, 15.471], [2.04, 1.504, 15.412], [0.004, 3.02, 15.53], [2.04, 4.526, 15.394], [0.035, 6.043, 15.534], [2.035, 7.547, 15.42], [-0.034, 9.048, 15.471], [2.032, 9.05, 13.373], [2.032, 0.0, 13.373], [0.0, 1.508, 13.373], [2.032, 3.017, 13.373], [0.0, 4.525, 13.373], [2.032, 6.033, 13.373], [0.0, 7.542, 13.373], [2.032, 7.542, 11.234], [0.0, 9.05, 11.234], [0.0, 0.0, 11.234], [2.032, 1.508, 11.234], [0.0, 3.017, 11.234], [2.032, 4.525, 11.234], [0.0, 6.033, 11.234], [2.032, 6.033, 9.095], [0.0, 7.542, 9.095], [2.032, 9.05, 9.095], [2.032, 0.0, 9.095], [0.0, 1.508, 9.095], [2.032, 3.017, 9.095], [0.0, 4.525, 9.095], [2.032, 4.525, 7.061], [0.0, 6.033, 7.061], [2.032, 7.542, 7.061], [0.0, 9.05, 7.061], [0.0, 0.0, 7.061], [2.032, 1.508, 7.061], [0.0, 3.017, 7.061]]}}, {"contact_thickness": "6 planes", "contact_strains": [0.014, -0.0341], "area_A2": 42.91, "weight": 0.5, "values": {"electron_barrier_eV": 0.606, "hole_barrier_eV": 1.516, "work_function_of_slab_underside_eV": 5.061, "vacuum_level_change_on_adding_sheet_eV": -0.901, "rigid_work_of_separation_J_per_m2": 1.37, "spacing_between_outer_planes_A": 2.463}, "largest_force_eV_per_A": 0.02, "structure_from_learned_potential": {"cell_A": [[4.064, 0.0, 0.0], [-2.032, 10.558, 0.0], [0.0, 0.0, 32.318]], "symbols": ["Ga", "Ga", "Te", "Te", "Ga", "Ga", "Te", "Te", "Ga", "Ga", "Te", "Te", "V", "V", "V", "V", "V", "V", "V", "V", "V", "V", "V", "V", "V", "V", "V", "V", "V", "V", "V", "V", "V", "V", "V", "V", "V", "V", "V", "V", "V", "V", "V", "V", "V", "V", "V", "V", "V", "V", "V", "V", "V", "V"], "positions_A": [[3.047, 5.713, 24.025], [3.037, 5.719, 21.542], [2.994, 8.058, 25.318], [3.011, 8.066, 20.133], [5.021, 9.23, 24.035], [5.058, 9.235, 21.558], [5.072, 11.586, 25.302], [5.138, 11.582, 20.123], [3.046, 12.76, 24.018], [3.066, 12.752, 21.533], [3.046, 15.101, 25.313], [3.021, 15.102, 20.125], [-0.013, -0.016, 17.679], [2.04, 1.52, 17.618], [0.009, 3.019, 17.753], [2.037, 4.528, 17.608], [0.019, 6.036, 17.749], [2.033, 7.528, 17.623], [-0.022, 9.054, 17.676], [2.032, 9.05, 15.578], [2.032, 0.0, 15.578], [0.0, 1.508, 15.578], [2.032, 3.017, 15.578], [0.0, 4.525, 15.578], [2.032, 6.033, 15.578], [0.0, 7.542, 15.578], [2.032, 7.542, 13.395], [0.0, 9.05, 13.395], [0.0, 0.0, 13.395], [2.032, 1.508, 13.395], [0.0, 3.017, 13.395], [2.032, 4.525, 13.395], [0.0, 6.033, 13.395], [2.032, 6.033, 11.219], [0.0, 7.542, 11.219], [2.032, 9.05, 11.219], [2.032, 0.0, 11.219], [0.0, 1.508, 11.219], [2.032, 3.017, 11.219], [0.0, 4.525, 11.219], [2.032, 4.525, 9.02], [0.0, 6.033, 9.02], [2.032, 7.542, 9.02], [0.0, 9.05, 9.02], [0.0, 0.0, 9.02], [2.032, 1.508, 9.02], [0.0, 3.017, 9.02], [2.032, 3.017, 7.0], [0.0, 4.525, 7.0], [2.032, 6.033, 7.0], [0.0, 7.542, 7.0], [2.032, 9.05, 7.0], [2.032, 0.0, 7.0], [0.0, 1.508, 7.0]]}, "structure_after_dft": {"cell_A": [[4.064, 0.0, 0.0], [-2.032, 10.558, 0.0], [0.0, 0.0, 32.318]], "symbols": ["Ga", "Ga", "Te", "Te", "Ga", "Ga", "Te", "Te", "Ga", "Ga", "Te", "Te", "V", "V", "V", "V", "V", "V", "V", "V", "V", "V", "V", "V", "V", "V", "V", "V", "V", "V", "V", "V", "V", "V", "V", "V", "V", "V", "V", "V", "V", "V", "V", "V", "V", "V", "V", "V", "V", "V", "V", "V", "V", "V"], "positions_A": [[3.085, 5.666, 24.001], [3.088, 5.755, 21.53], [2.979, 8.01, 25.272], [2.978, 8.097, 20.118], [5.001, 9.173, 23.996], [5.041, 9.273, 21.525], [5.076, 11.531, 25.244], [5.11, 11.631, 20.098], [3.05, 12.707, 23.982], [3.027, 12.802, 21.509], [3.08, 15.045, 25.263], [3.076, 15.156, 20.092], [-0.032, -0.006, 17.642], [2.05, 1.503, 17.596], [0.004, 3.018, 17.699], [2.031, 4.527, 17.568], [0.043, 6.041, 17.714], [2.042, 7.55, 17.598], [-0.045, 9.047, 17.662], [2.032, 9.05, 15.55], [2.032, 0.0, 15.55], [0.0, 1.508, 15.55], [2.032, 3.017, 15.55], [0.0, 4.525, 15.55], [2.032, 6.033, 15.55], [0.0, 7.542, 15.55], [2.032, 7.542, 13.404], [0.0, 9.05, 13.404], [0.0, 0.0, 13.404], [2.032, 1.508, 13.404], [0.0, 3.017, 13.404], [2.032, 4.525, 13.404], [0.0, 6.033, 13.404], [2.032, 6.033, 11.221], [0.0, 7.542, 11.221], [2.032, 9.05, 11.221], [2.032, 0.0, 11.221], [0.0, 1.508, 11.221], [2.032, 3.017, 11.221], [0.0, 4.525, 11.221], [2.032, 4.525, 9.085], [0.0, 6.033, 9.085], [2.032, 7.542, 9.085], [0.0, 9.05, 9.085], [0.0, 0.0, 9.085], [2.032, 1.508, 9.085], [0.0, 3.017, 9.085], [2.032, 3.017, 7.041], [0.0, 4.525, 7.041], [2.032, 6.033, 7.041], [0.0, 7.542, 7.041], [2.032, 9.05, 7.041], [2.032, 0.0, 7.041], [0.0, 1.508, 7.041]]}}], "notes_on_the_results": {"notes": ["the sheet is chemically bound, by over 1 J/m², so mixed states may lie in its gap, and the barriers only say where the free sheet's edges would lie"]}, "run_times": ["starting structure from the learned potential PET-MAD, 2 runs (47 to 54 atoms): 35 to 39 s each on 16 vCPUs (AMD EPYC).", "r²SCAN+rVV10 relaxation in our DFT code, 2 runs (47 to 54 atoms): 481 to 557 s each on 16 vCPUs (Intel Xeon).", "r²SCAN+rVV10 single point in our DFT code, 2 runs (47 to 54 atoms): 230 to 413 s each on 16 vCPUs (Intel Xeon).", "r²SCAN+rVV10 single points on the whole and its two parts in our DFT code, 2 runs (47 to 54 atoms): 214 to 368 s each on 16 vCPUs (Intel Xeon)."]}